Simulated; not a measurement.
{"material": "amorphous Ga₄₁Sn₃₈Zn₂₁ oxide", "nominal_atomic_percent": {"Ga": 15.86, "O": 61.32, "Sn": 14.7, "Zn": 8.12}, "how_its_cells_were_made": "The learned potential PET-MAD-S 1.6 cooled 6 melts of about 101 atoms (starting temperature 3400 to 3800 K) at 76 to 83 K/ps, with its pressure corrected to DFT's, to 45% of their starting temperature, and then to 300 K in a few ps. VASP, in r²SCAN+rVV10 without spin, then relaxed each glass's atoms and volume at 0 K. Springs kept the hot anions from pairing. So fast a quench leaves more disorder than a real glass has, and the composition may really crystallise or unmix.", "cell": "Number 2 of 6. One cell's values scatter about the glass's.", "atoms_in_the_cell": {"Ga": 16, "O": 62, "Sn": 15, "Zn": 8}, "structure": {"method": "A learned potential's quench, last relaxed in r²SCAN+rVV10 by our DFT code.", "cubic_cell_side_angstrom": 10.844, "positions_angstrom": {"Ga": [[3.11, 5.5, 10.75], [0.24, 9.25, 0.86], [2.49, 7.5, 2.4], [4.58, 1.12, 3.04], [10.67, 7.12, 3.65], [6.15, 9.83, 3.6], [0.5, 5.02, 1.32], [8.26, 3.9, 5.5], [9.78, 1.09, 1.1], [8.5, 8.74, 2.27], [1.86, 0.03, 8.56], [5.9, 3.84, 10.54], [2.0, 2.97, 3.2], [5.25, 6.69, 3.96], [3.87, 3.96, 8.48], [6.88, 9.53, 8.07]], "O": [[2.82, 3.86, 9.99], [2.67, 6.6, 9.35], [6.13, 7.75, 8.06], [8.47, 4.02, 1.15], [1.34, 1.4, 3.77], [7.72, 4.0, 3.71], [2.71, 9.3, 9.19], [7.92, 1.09, 8.35], [3.59, 8.28, 6.68], [2.6, 0.27, 6.89], [10.39, 8.42, 2.37], [2.5, 0.88, 10.04], [0.99, 5.64, 7.37], [6.4, 0.84, 2.77], [7.87, 7.06, 0.82], [1.71, 9.69, 4.51], [7.35, 4.61, 9.65], [4.67, 8.26, 10.54], [8.27, 9.12, 6.92], [5.31, 2.87, 8.95], [7.94, 1.54, 0.39], [0.55, 2.16, 6.48], [2.07, 6.04, 1.32], [9.97, 4.7, 5.69], [1.65, 7.08, 3.98], [0.53, 0.16, 1.27], [8.39, 2.03, 5.81], [5.23, 2.21, 5.8], [10.61, 8.41, 10.2], [6.22, 5.94, 2.54], [4.63, 10.56, 4.31], [9.19, 1.66, 2.8], [8.05, 9.77, 4.0], [4.77, 5.51, 5.19], [2.98, 3.58, 6.95], [7.83, 6.24, 6.11], [2.14, 8.93, 1.26], [0.5, 8.1, 7.38], [5.31, 0.14, 10.44], [4.96, 5.52, 0.1], [4.86, 5.56, 8.15], [8.37, 7.24, 3.43], [5.76, 3.08, 1.31], [10.43, 2.33, 10.69], [3.48, 0.34, 1.82], [0.0, 0.19, 8.42], [8.89, 10.1, 1.08], [8.81, 6.46, 8.51], [10.26, 5.55, 2.72], [1.38, 3.42, 1.6], [10.12, 0.02, 5.86], [3.86, 2.75, 3.46], [7.05, 3.93, 6.94], [6.04, 8.21, 4.69], [5.73, 10.75, 7.32], [7.64, 9.3, 9.7], [2.06, 4.16, 4.62], [9.77, 3.45, 8.19], [4.3, 7.53, 2.58], [10.02, 7.62, 5.3], [10.55, 5.31, 10.57], [6.5, 9.1, 1.84]], "Sn": [[5.75, 7.23, 1.03], [4.16, 7.6, 8.48], [1.2, 0.47, 5.5], [4.1, 3.71, 5.24], [6.9, 5.74, 7.9], [6.38, 1.94, 7.39], [10.06, 6.41, 6.94], [7.97, 8.07, 5.26], [1.02, 4.03, 6.32], [3.57, 10.15, 0.06], [9.28, 3.89, 10.06], [7.45, 2.52, 2.18], [7.07, 10.58, 0.28], [9.65, 1.59, 7.46], [8.21, 5.55, 2.38]], "Zn": [[1.58, 2.38, 10.76], [1.84, 10.58, 2.73], [1.9, 8.13, 5.74], [10.09, 9.53, 7.4], [1.19, 7.74, 9.17], [8.92, 0.68, 4.43], [4.23, 10.13, 6.19], [8.83, 7.69, 10.05]]}}, "density": {"method": "The volume that VASP's r²SCAN+rVV10 gave after the learned potential's quench.", "known_error": "It was 4% from the measured density (root mean square) in 45 oxide glasses and dense films.", "g_per_cm3": 5.74}, "thermal_conductivity": {"method": "Calculated by the harmonic theory of Allen and Feldman, in r²SCAN+rVV10 without spin, by our plane-wave PAW DFT code. That relaxed the cell's atoms again at its volume, to 0.003 eV/Å, and found its force constants by perturbation theory, at 500 eV and Γ. They were interpolated to 4×4×4 wavevectors, with the long-ranged forces of the Born charges. A mode's diffusivity sums its couplings to the others by the heat flux, and we gave that sum's delta function a Gaussian's standard deviation of 1 meV, which is four spacings of the lower half of the modes. The modes have Bose–Einstein statistics, and the structure is frozen at every temperature. Anharmonicity, the long free paths of sound waves, any electrons' heat and a film's interfaces are left out.", "known_error": "It usually reads low, and it failed its check on films. For about 55 bulk oxide glasses at room temperature, it gave a median 0.8 of the measured value, and 0.65 to 1.1 for eight in ten. About a quarter of those were measured as diffusivities, which we multiplied by our own heat capacities. For 19 oxide and nitride films the median was 0.8 too, but that range was 0.5 to 1.6, and it predicted the changes between one laboratory's films no better than assuming none. In–Zn and In–Ga–Zn oxides read 0.45 to 0.75, and no oxide of Hf or Zr could be checked. Other temperatures are nearly unchecked, and the cold values can be much lower still, as Si₃N₄'s was at 100 K.", "at_300_k_w_per_m_k": 0.755, "along_x_y_and_z_at_300_k_w_per_m_k": [0.788, 0.747, 0.73], "by_temperature_w_per_m_k": {"100 K": 0.434, "150 K": 0.563, "200 K": 0.65, "250 K": 0.712, "300 K": 0.755, "400 K": 0.809, "500 K": 0.839, "600 K": 0.857}}, "dielectric_response": {"method": "Perturbation theory in r²SCAN+rVV10 by our DFT code, on a shifted 2×2×2 mesh, with the ions' part from the harmonic modes at Γ. One soft mode can dominate that part in a cell.", "known_error": "These weren't themselves checked against measurements. In 356 oxide cells both constants were a median 2% above those of a method in VASP, whose static constant erred by about 25% against measured oxides. That one was 1.6 to 1.8 times too high for five of nine films with much La or Zr, and only 0.4 to 0.6 of the four highest measured constants, those of Nb₂O₅, SrTa₂O₆, LaLuO₃ and a bismuth borate.", "electronic_dielectric_constant": 3.88, "static_dielectric_constant": 12.3, "mean_born_charges_e": {"Ga": 2.92, "O": -1.99, "Sn": 3.92, "Zn": 2.21}}, "run_times": ["r²SCAN+rVV10 relaxation, perturbation theory with a field and Allen–Feldman sums in our DFT code (101 atoms): 577 s on 16 vCPUs (AMD EPYC)."]}